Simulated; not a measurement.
{"film": "Mo", "face": "Mo(111)", "precursor": "Mo((CH3)3CN)2(N(CH3)2)2", "co_reactants": ["SiH4"], "about": "A calculated cycle of thermal atomic layer deposition (ALD), in growth on one face of the film itself, so it says nothing of nucleation on another material. Its values are calculated, and use a measurement only where they say so. The precursor and the process may never have been tried, and volatility wasn't calculated. * marks an adsorbed species, (g) a gas and (s) a solid. Formulas show which atoms are joined, and no multiple bonds.", "caveat": "In rev-vdW-DF2's tests of this slab with Cl, CO and an adatom, a finer k-mesh than the energies' moved an energy of adsorption by up to 0.03 eV (1.5%), a wider cell (where the site was the same) by 0.010 eV (0.6%), and more held layers by 0.06 eV (3.7%), where the percentages are of those energies' mean size.", "series": ["Thermal ALD on Mo(111) with SiH4, in which the metal's precursor changes", "Thermal ALD on Mo(111) from Mo((CH3)3CN)2(N(CH3)2)2, in which the co-reactant changes", "Thermal ALD from Mo((CH3)3CN)2(N(CH3)2)2 and SiH4, in which the film or its face changes"], "conditions": "Mo((CH3)3CN)2(N(CH3)2)2 at 10 Pa for 2 s, then SiH4 at 100 Pa for 10 s, each followed by 5 s in vacuum.", "method": {"slab": "The slab was cut from the crystal at rev-vdW-DF2's lattice (a = 3.149 Å), and is 9.7 Å thick, with its lowest 50% of atoms held. In rev-vdW-DF2 its surface energy is 8% above that of the lowest face that was tried, (110).", "dft": "Plane-wave PAW DFT in our DFT code. Each adsorbed fragment and each step was calculated alone on a slab about 11 to 14 Å wide. Learned potentials proposed poses and paths, and rev-vdW-DF2 gave the structures and the adsorbates' harmonic vibrations. r²SCAN+rVV10, optB88-vdW and RPBE are single points on those. optB88-vdW is close kin to rev-vdW-DF2, so their agreement shows little. RPBE has no dispersion, and can leave a molecule unbound on those structures, which acts as a false barrier to its landing, so its kinetics means little for bulky precursors.", "network": "The steps were listed by rule: the loss of each ligand, the scissions of small fragments, chosen transfers of H and of ligands, and the ways to volatile products. A step outside that list may be faster. A metal complex or silane that any of our cycles doses is taken only in the pose in which it lands, even where a step makes it on the face. Some have a form that is lower by 0.2 to about 2 eV, so such a step can be far too slow. A larger ligand breaks down only by the one or two routes that a rough search with the learned potential PET-MAD found easiest, and takes H in one order. That choice matters: for one Ru precursor, adding other cycles' carbon fragments cut the growth 7 to 600 times, and the precursor's own deposition thousands of times.", "rates": "Harmonic transition-state theory, on the adsorbates' own modes less a saddle's lowest, with those under 50 cm⁻¹ raised to that, and ideal gases with their full entropy. There's no tunnelling, and equivalent paths count once. Diffusion and a molecule's landing in its adsorbed state are assumed to have no barrier. An atom joins or leaves a solid, with no barrier, as a bare adatom. On a flat face a lone one usually lies well above the solid, so the last ligand may leave more easily at a real step or island. A metal atom can also do so with one of the face's O, as at a kink, and in a further run with one halogen. Either can give etching, which may or may not be real. Where DFT's layers of a compound film's own elements, or of Al or Zn, gather into islands, atoms also pass straight between those and the solids, which can speed etching as well as growth, though a step's values are a lone adatom's. Other atoms first have to leave theirs.", "simulation": "Our own mean-field rate equations, with 15 sites a nm² and nothing fitted to measurements, ran from the clean face for up to 100 cycles. Residues can go on building up for thousands, so even a growth that isn't marked as still changing may later fall, or stop. By-products never return, one with a metal, Si or B but no C or H leaves no faster than its vapour pressure in that functional allows (where it isn't also a reactant, and the calculated solids and 100 Pa of O2 can make it up; RPBE's is often many powers of ten above the others', and can give false etching), and the face keeps its structure. In a cycle, residues stay on top and block the face, and a solid that their chemical potentials favour is only noted. The precursor was also run by itself, on the steps that all its cycles on this face share, and once more with its metal's carbides, nitrides, oxides and phosphides free to grow and one atomic layer of the film within reach. Any carbon of its own can also become graphite, with no barrier, in a third such run, and in no other. In those three its own O, and its N except on a nitride, are crowded as its other fragments are. No other solid has a surface of its own, so the model can miss the growth of an oxide that ends a real window. The cycles ended sooner only where they repeated exactly, or were very slow to integrate. Any others are marked as still changing if their deposit varied by over 5% plus 0.005 atoms a nm² in the last 30, unless they swing. A swing's mean can depend on the time steps. Si or B that nothing takes up stays adsorbed, so its dose limits itself by assumption. Bare foreign adatoms that are under 1e-20 a site name no solid, unless the face also holds islands of them, or bare carbon chains.", "crowding": "A fragment's binding weakens as in DFT's layers of it, or of one with the same two or more atoms other than H, and steeply beyond the densest, which a small cell can make too sharp for a large ligand. Any other, and NH3, is raised by the layer's spreading pressure times its van der Waals footprint, and if it's volatile by at most its binding. Any attraction in DFT's layers is left out, unless single atoms gather into islands. A gas with a calculated vapour pressure counts as volatile above 1e-4 Pa, a sharp switch that can itself start or stop the growth. Only this cycle's own layers lend their curves, so another cycle on this face may crowd the same fragment differently. A molecule that may lie on top of the layer takes almost no room, so one that evaporates slowly can pile up past a layer. A metal complex's saddle is raised as its reactants are, and any other by the mean of its two sides. There are no hydrogen bonds between unlike species, so NH3 and H2O are hindered too much. In 5678 of our rev-vdW-DF2 calculations of a fragment or a saddle in a layer of another, made after this rule was chosen, the mean rise was 0.52 eV, and 0.80 eV by this rule, whose mean error was 0.50 eV (77% of the rises' mean size). 40% of those layers were of O, CO, Cl or F, and 75% on pure metals. A full layer can jam, since a step's products need their whole size in it, which can give a false lack of growth. Growth can be very sensitive to those sizes: making one residue 7% smaller cut one cycle's a hundredfold, and giving fragments that differ only in H their own sizes, in place of one, moved some onsets by over 200 K, in several functionals alike. The model also assumes that H crowds only H, that bare metal atoms crowd only each other, that a co-reactant's own O, N, halogen, Si, B, Al or Zn species crowd only each other (but for O beside a halide or oxide precursor), and that all the rest crowd each other. In DFT's layers those groups do crowd each other. The assumption stands in for a real layer's defects and for reactions on top of it, so the groups' amounts can add up to more than a real face holds. One further run has a single group. Where a layer was calculated in two cells, and its lone fragment binds more strongly in the wider one than in the narrower, that gain is left out, as is any smaller repulsion."}, "checks_against_measurements": ["This model missed our pass mark against published processes (70% of each outcome right, and temperatures within 50 K, better than guessing their median and 75% in order). So did an earlier version, whose cases guided its changes. It ran at its own doses, on flat faces, and is fitted to no case, but wasn't built blind to any. Growth counted, self-limited or not, at any temperature that the paper tried, unless one foreign solid stayed favoured. The figures are rev-vdW-DF2's. Its new cases are too few for a pass. Of 6 processes that grew the metal, it grew it in 3, but all of those are just old cases with one more dose. In 6 that grew an oxide or a nitride, it grew no metal, but nothing else either. For 7 precursors, its temperatures of decomposition were a mean 219 K from the published ones (42% of the absolute temperature; +162 K with its sign), or 120 K (23%; +40 K) if their carbon can become graphite, against 85 K for guessing their median. Many of the published ones are only upper bounds, and one is disputed. On the old cases, which are no test of the changes, it grew the metal in 19 of the 24 that did (RPBE in 4, and rev-vdW-DF2 in 2 if every adsorbate crowds every other), and wrongly in 3 of the 11 that didn't. It was off by 78 K (16%; +58 K) in 18 lowest reported temperatures of growth, against 47 K for guessing, and by 267 K (50%; +255 K) in 8 of decomposition, or 126 K (24%; +37 K) with graphite, against 86 K. Temperatures outside 50 to 650 °C count as those ends, and without graphite 9 of the 15 precursors didn't decompose below 650 °C. Most of the processes that grew the metal burn the ligands of Ru, Rh or Ir, and none confirms the model's growth from a chloride, or of a silicide or an aluminide.", "The model also missed our pass mark on published processes for Co, Cu, Ni, Pt, W and four nitrides, with no silicide or aluminide among them. They were listed beforehand, but the model was then changed after runs on closely related cycles, and a few weren't calculated. In rev-vdW-DF2 it grew the metal in 13 of 15 that did (7 if every adsorbate crowds every other, and 4 in RPBE), though two of those were only a Cu precursor's own decomposition. The count stayed at 13 until more of nitrogen's steps were added, which made it 14, but that came after these results had been seen, so the gain is no test. It grew the metal in just 2 of 12 more that had been set aside as poorer tests. It grew a conducting nitride in 2 of 10 that did, and only from 450 °C. Of 28 that gave an oxide, another nitride or nothing, it wrongly grew the conductor in 11 (4 with that crowding), and nothing in 14. With O₂ or O₃ as the only co-reactant, all 12 processes of Co, Cu, Ni and W really gave oxides, but it gave the metal in 7. It was off by a mean 122 K (23% of the absolute temperature; +89 K with its sign) in 11 lowest reported temperatures of growth, most of all on the nitrides, against 79 K for guessing their median. In 11 temperatures of decomposition, many only bounds and none on Cu or Ni, it was off by 264 K (51%; +264 K), or 135 K (26%; +84 K) with graphite, against 66 K. Those figures count as 650 °C the 2 that didn't grow below that, and the 7 that didn't decompose (1 with graphite).", "Against the tabulated enthalpies of 26 whole reactions of 12 precursors (halides, carbonyls and RuO₄), for each molecule of precursor, the mean absolute error was 1.57 eV (47% of the mean size) in rev-vdW-DF2, 1.59 (47%) in r²SCAN+rVV10, 1.94 (57%) in optB88-vdW and 1.76 (52%) in RPBE. Every one was too far uphill in every method, so the methods' spread doesn't show this error. VASP repeated three of them in all but RPBE, and was a further 0.05 to 0.36 eV uphill (2% to 13% of the error). In rev-vdW-DF2, 93 differences between them of over 0.3 eV (5.1 on average) were 15% off, and 95% had the right sign. So rev-vdW-DF2 missed our pass mark (0.5 eV and 15%). For 3 that burn two precursors' ligands, the mean absolute error was 5.53 eV (8.9% of the mean size) in rev-vdW-DF2, 4.46 (7.1%) in r²SCAN+rVV10, 5.67 (9.1%) in optB88-vdW and 4.88 (7.8%) in RPBE. So rev-vdW-DF2 missed our pass mark (the same).", "Against 15 barriers of small molecules on Ru, Rh, Ir and NiAl, derived from measurements (three are those of functionals that match molecular beams, one of them RPBE), the mean absolute error was 0.41 eV (46% of the mean size) in rev-vdW-DF2, 0.50 (55%) in r²SCAN+rVV10, 0.35 (39%) in optB88-vdW and 0.16 (18%) in RPBE. On average rev-vdW-DF2 put the 7 from the gas 0.56 eV (77%) too low, the 5 splittings on the surface 0.29 eV (31%) too low and the 3 recombinations 0.28 eV (22%) too high. In rev-vdW-DF2, 29 differences between them of over 0.2 eV (0.87 on average) were 58% off, and 86% had the right sign. So rev-vdW-DF2 missed our pass mark (0.2 eV and 25%, with differences under 50% off and 85% right in sign). RPBE met it. Trends between faces are barely tested. No measured case had a halogen, a precursor or a large ligand, or was on Mo or a silicide.", "Against 9 binding energies of H, O and small molecules on Ru, Rh and Ir, derived from measurements, the mean absolute error was 0.33 eV (29% of the mean size) in rev-vdW-DF2, 0.49 (43%) in r²SCAN+rVV10, 0.33 (29%) in optB88-vdW and 0.29 (25%) in RPBE. In rev-vdW-DF2, all of them were too strong. RPBE's error is mostly that of NH₃ and two alkanes, which it binds too weakly or not at all. In rev-vdW-DF2, 7 differences between them of over 0.2 eV (0.61 on average) were 25% off, and 100% had the right sign. So rev-vdW-DF2 missed our pass mark (0.2 eV and 25%, with differences under 50% off and 85% right in sign). Trends between faces are barely tested. No measured case had a halogen, a precursor or a large ligand, or was on Mo or a compound."], "this_network": {"fragments": 93, "steps": {"with a saddle": 133, "with no saddle on their lowest proposed path": 2, "with an estimated top": 1}, "layers": 16}, "how_steps_are_given": "Each functional's list is the reaction energy and the barrier (electronic, in eV), and log10 of the rate constant per second at 200, 300 and 400 °C. All are for the bare face, and count from reactants that lie apart, so crowding changes them. A rate is the constant times each reactant's coverage, and a landing's is for one site at its dose's pressure. The bonds and the prefactor are rev-vdW-DF2's, and the prefactor goes with the electronic barrier at 300 °C. The lists of fastest steps rank only scissions, chosen transfers and desorption, and not additions or most other reverse steps, which may be faster.", "cycle": {"simulation": "rev-vdW-DF2's at 400 °C", "outcome": "no growth of Mo, with solid MoSi2 favoured", "route": "A closed route for one unit of film, which doesn't run at any useful rate. It's pieced together from the commonest steps in any of that simulation's cycles, with a preference for taking up a co-reactant and for ordinary by-products. On balance this route takes up no SiH4.", "net": {"reaction": "Mo((CH3)3CN)2(N(CH3)2)2(g) → Mo(s) + 2 CH3C(CH2)CH3(g) + 2 CH3NCH2(g) + 2 H2(g) + N2(g)", "electronic energy, and free energy at 200, 300 and 400 °C with each gas at 1 bar, in eV": {"rev-vdW-DF2": [3.97, -1.03, -1.92, -2.8], "r²SCAN+rVV10": [4.37, -0.63, -1.51, -2.4], "optB88-vdW": [4.06, -0.94, -1.83, -2.71], "RPBE": [2.61, -2.39, -3.27, -4.16]}, "agreement": "The functionals agree on the sign at 300 °C, where they differ by up to 1.76 eV, or 83% of its mean size.", "by_other_methods": {"about": "Enthalpy at 298 K, partly from measurement. The gases and the solid's free atoms are in each method, in Gaussians, with rev-vdW-DF2's vibrations. The atoms condense by their elements' measured enthalpies of sublimation (CRC Handbook, 2000), and a compound forms from its elements in rev-vdW-DF2. It has no spin–orbit coupling, whose lowering of a heavy atom would put deposition further downhill. No rate or simulation uses it. Against the tabulated enthalpies of 12 reductions of gaseous halides and oxides by H₂, the mean absolute error was 0.46 eV (20% of the mean size) in ωB97M-V, 0.55 (23%) in ωB97M(2) and 0.35 (15%) in CCSD(T). So ωB97M-V missed our pass mark (0.5 eV and 15%). On the 26 reactions by which the slabs' methods were checked, the mean absolute error was 0.72 eV (21% of the mean size) in ωB97M-V, 0.85 (25%) in ωB97M(2) and 0.32 (9.4%) in CCSD(T). On the 3 that burn ligands, the mean absolute error was 1.68 eV (2.7% of the mean size) in ωB97M-V, 1.68 (2.7%) in ωB97M(2) and 0.32 (2.1%) in CCSD(T) (on the 1 that gave a value). No scored case had Rh or Ir.", "enthalpy_at_25_°C_eV": {"ωB97M-V": 1.66, "ωB97M(2)": 2.6}}}, "doses": [{"dose": "Mo((CH3)3CN)2(N(CH3)2)2", "sum": "Mo((CH3)3CN)2(N(CH3)2)2(g) → Mo(s) + 2 CH3C(CH2)CH3(g) + 2 CH3NCH2(g) + 2 H2(g) + N2(g)", "steps": [{"step": "Mo((CH3)3CN)2(N(CH3)2)2(g) → Mo((CH3)3CN)2(N(CH3)2)2*", "rev-vdW-DF2": [-4.77, 0.0, 3.7, 3.6, 3.6], "r²SCAN+rVV10": [-5.59, 0.0, 3.7, 3.6, 3.6], "optB88-vdW": [-4.68, 0.0, 3.7, 3.6, 3.6], "RPBE": [-0.34, 0.0, -3.6, -4.3, -4.7]}, {"step": "Mo((CH3)3CN)2(N(CH3)2)2* → Mo((CH3)3CN)2(CH3NCH2)(N(CH3)2)* + H*", "rev-vdW-DF2": [-0.84, 0.12, 12.4, 12.5, 12.5], "r²SCAN+rVV10": [-0.9, 0.13, 12.3, 12.4, 12.5], "optB88-vdW": [-0.79, 0.18, 11.8, 12.0, 12.1], "RPBE": [-0.71, 0.14, 12.2, 12.3, 12.4], "bonds_at_the_saddle": "C–H 1.47 Å", "log10_prefactor": 13.5}, {"step": "Mo((CH3)3CN)2(CH3NCH2)(N(CH3)2)* → Mo((CH3)3CN)2(N(CH3)2)* + CH3NCH2*", "rev-vdW-DF2": [-1.24, 0.16, 10.7, 11.0, 11.2], "r²SCAN+rVV10": [-1.22, 0.13, 11.0, 11.2, 11.4], "optB88-vdW": [-1.33, 0.16, 10.7, 11.0, 11.2], "RPBE": [-2.09, 0.05, 11.9, 12.0, 12.1], "bonds_at_the_saddle": "Mo–N 2.81 Å", "log10_prefactor": 12.4}, {"step": "Mo((CH3)3CN)2(N(CH3)2)* → Mo((CH3)3CN)2* + N(CH3)2*", "rev-vdW-DF2": [-0.87, 0.11, 12.4, 12.6, 12.7], "r²SCAN+rVV10": [-1.09, 0.09, 12.6, 12.7, 12.8], "optB88-vdW": [-0.73, 0.13, 12.2, 12.4, 12.6], "RPBE": [-0.65, 0.05, 13.0, 13.1, 13.1], "bonds_at_the_saddle": "Mo–N 2.70 Å", "log10_prefactor": 13.5}, {"step": "Mo((CH3)3CN)2* → Mo(CH3C(CH2)(CH3)N)((CH3)3CN)* + H*", "rev-vdW-DF2": [-0.08, 0.75, 6.7, 7.8, 8.6], "r²SCAN+rVV10": [-0.1, 0.83, 5.9, 7.1, 8.0], "optB88-vdW": [-0.09, 0.82, 6.0, 7.2, 8.1], "RPBE": [-0.04, 0.85, 5.7, 7.0, 7.9], "bonds_at_the_saddle": "C–H 1.61 Å", "log10_prefactor": 14.4}, {"step": "Mo(CH3C(CH2)(CH3)N)((CH3)3CN)* → Mo((CH3)3CN)* + CH3C(CH2)(CH3)N*", "rev-vdW-DF2": [0.6, 1.22, 0.4, 2.6, 4.2], "r²SCAN+rVV10": [0.59, 1.28, -0.2, 2.1, 3.7], "optB88-vdW": [0.71, 1.26, 0.0, 2.3, 3.9], "RPBE": [0.78, 1.29, -0.3, 2.0, 3.6], "bonds_at_the_saddle": "Mo–N 3.15 Å", "log10_prefactor": 13.4}, {"step": "Mo((CH3)3CN)* → Mo(CH3C(CH2)(CH3)N)* + H*", "rev-vdW-DF2": [-0.09, 0.8, 5.7, 6.9, 7.8], "r²SCAN+rVV10": [-0.18, 0.87, 5.0, 6.3, 7.3], "optB88-vdW": [-0.02, 0.88, 4.9, 6.2, 7.2], "RPBE": [0.05, 0.91, 4.5, 6.0, 7.0], "bonds_at_the_saddle": "C–H 1.63 Å", "log10_prefactor": 14.0}, {"step": "Mo(CH3C(CH2)(CH3)N)* → Mo* + CH3C(CH2)(CH3)N*", "rev-vdW-DF2": [0.17, 0.8, 4.7, 6.2, 7.2], "r²SCAN+rVV10": [0.24, 0.92, 3.5, 5.2, 6.4], "optB88-vdW": [0.18, 0.75, 5.3, 6.7, 7.6], "RPBE": [0.41, 0.86, 4.2, 5.7, 6.8], "bonds_at_the_saddle": "Mo–N 2.99 Å", "log10_prefactor": 13.3}, {"step": "CH3C(CH2)(CH3)N* → CH3C(CH2)CH3* + N*", "times": "2", "rev-vdW-DF2": [-0.6, 0.42, 9.0, 9.8, 10.3], "r²SCAN+rVV10": [-0.61, 0.48, 8.4, 9.3, 9.9], "optB88-vdW": [-0.6, 0.4, 9.2, 10.0, 10.5], "RPBE": [-0.64, 0.36, 9.7, 10.4, 10.8], "bonds_at_the_saddle": "C–N 2.02 Å", "log10_prefactor": 13.5}, {"step": "CH3C(CH2)CH3* → CH3C(CH2)CH3(g)", "times": "2", "rev-vdW-DF2": [1.38, 1.38, 2.6, 5.2, 7.0], "r²SCAN+rVV10": [1.63, 1.63, -0.1, 3.0, 5.1], "optB88-vdW": [1.32, 1.32, 3.3, 5.7, 7.4], "RPBE": [0.14, 0.14, 13.0, 13.1, 13.1], "log10_prefactor": 17.3}, {"step": "N(CH3)2* → CH3NCH2* + H*", "rev-vdW-DF2": [-0.3, 0.61, 7.2, 8.2, 8.8], "r²SCAN+rVV10": [-0.33, 0.66, 6.7, 7.7, 8.5], "optB88-vdW": [-0.26, 0.68, 6.5, 7.6, 8.4], "RPBE": [-0.24, 0.64, 6.9, 7.9, 8.6], "bonds_at_the_saddle": "C–H 1.55 Å", "log10_prefactor": 13.6}, {"step": "CH3NCH2* → CH3NCH2(g)", "times": "2", "rev-vdW-DF2": [2.32, 2.32, -6.8, -2.6, 0.3], "r²SCAN+rVV10": [2.57, 2.57, -9.5, -4.8, -1.5], "optB88-vdW": [2.28, 2.28, -6.5, -2.3, 0.6], "RPBE": [1.31, 1.31, 4.0, 6.3, 7.9], "log10_prefactor": 17.8}, {"step": "2 H* → H2*", "times": "2", "rev-vdW-DF2": [0.9, 1.0, 2.9, 4.7, 6.0], "r²SCAN+rVV10": [1.05, 1.12, 1.6, 3.7, 5.1], "optB88-vdW": [0.91, 1.03, 2.6, 4.5, 5.8], "RPBE": [0.9, 1.0, 2.9, 4.7, 6.0], "bonds_at_the_saddle": "H–H 1.21 Å", "log10_prefactor": 13.5}, {"step": "H2* → H2(g)", "times": "2", "rev-vdW-DF2": [0.22, 0.22, 12.4, 12.7, 12.9], "r²SCAN+rVV10": [0.3, 0.3, 11.6, 12.0, 12.3], "optB88-vdW": [0.19, 0.19, 12.8, 13.0, 13.1], "RPBE": [0.03, 0.03, 13.0, 13.1, 13.1], "log10_prefactor": 14.7}, {"step": "2 N* → N2*", "rev-vdW-DF2": [1.75, 1.91, -6.9, -3.4, -0.9], "r²SCAN+rVV10": [1.78, 1.98, -7.8, -4.1, -1.5], "optB88-vdW": [1.78, 1.94, -7.2, -3.7, -1.1], "RPBE": [1.71, 1.89, -6.8, -3.3, -0.8], "bonds_at_the_saddle": "N–N 1.68 Å", "log10_prefactor": 13.3}, {"step": "N2* → N2(g)", "rev-vdW-DF2": [1.41, 1.41, 1.6, 4.1, 5.9], "r²SCAN+rVV10": [1.54, 1.54, 0.1, 2.9, 4.9], "optB88-vdW": [1.26, 1.26, 3.2, 5.4, 7.0], "RPBE": [0.43, 0.43, 12.0, 12.7, 13.1], "log10_prefactor": 16.5}, {"step": "Mo* → Mo(s)", "reaction_energy_eV": {"rev-vdW-DF2": -0.21, "r²SCAN+rVV10": -0.24, "optB88-vdW": -0.19, "RPBE": -0.17}}]}]}, "competing_reactions": {"fastest_steps_of_each_reactant_and_ligand": {"Mo((CH3)3CN)2(N(CH3)2)2*": [{"step": "Mo((CH3)3CN)2(N(CH3)2)2* + H* → Mo((CH3)3CN)2(N(CH3)2)* + HN(CH3)2*", "note": "Its top isn't a converged saddle, but is held where a learned potential's was.", "rev-vdW-DF2": [-1.17, 0.0, 13.0, 13.1, 13.1], "r²SCAN+rVV10": [-1.02, 0.0, 13.0, 13.1, 13.1], "optB88-vdW": [-1.26, 0.08, 12.5, 12.6, 12.6], "RPBE": [-2.31, 0.0, 13.0, 13.1, 13.1], "log10_prefactor": 13.1}, {"step": "Mo((CH3)3CN)2(N(CH3)2)2* → Mo((CH3)3CN)2(CH3NCH2)(N(CH3)2)* + H*", "values": "as above"}, {"step": "Mo((CH3)3CN)2(N(CH3)2)2* → Mo((CH3)3CN)(N(CH3)2)2* + (CH3)3CN*", "rev-vdW-DF2": [-1.7, 0.15, 10.8, 11.2, 11.5], "r²SCAN+rVV10": [-1.6, 0.2, 10.3, 10.8, 11.1], "optB88-vdW": [-1.74, 0.09, 11.5, 11.8, 11.9], "RPBE": [-2.6, 0.02, 12.3, 12.4, 12.5], "bonds_at_the_saddle": "Mo–N 2.60 Å", "log10_prefactor": 12.5}, {"step": "Mo((CH3)3CN)2(N(CH3)2)2* → Mo((CH3)3CN)2(N(CH3)2)2(g)", "rev-vdW-DF2": [4.77, 4.77, -26.9, -17.9, -11.7], "r²SCAN+rVV10": [5.59, 5.59, -35.5, -25.1, -17.8], "optB88-vdW": [4.68, 4.68, -25.9, -17.2, -11.1], "RPBE": [0.34, 0.34, 13.0, 13.1, 13.1], "log10_prefactor": 24.0}], "SiH4*": [{"step": "SiH4* → SiH3* + H*", "note": "Its lowest proposed path had no saddle. Any further barrier is the height of a pose on that path over the lowest one.", "rev-vdW-DF2": [-2.65, 0.0, 13.0, 13.1, 13.1], "r²SCAN+rVV10": [-3.06, 0.0, 13.0, 13.1, 13.1], "optB88-vdW": [-2.43, 0.0, 13.0, 13.1, 13.1], "RPBE": [-2.51, 0.0, 13.0, 13.1, 13.1], "log10_prefactor": 13.1}, {"step": "SiH4* → SiH4(g)", "rev-vdW-DF2": [0.51, 0.51, 9.4, 10.2, 10.8], "r²SCAN+rVV10": [0.59, 0.59, 8.5, 9.5, 10.1], "optB88-vdW": [0.49, 0.49, 9.6, 10.4, 10.9], "RPBE": [0.01, 0.01, 13.0, 13.1, 13.1], "log10_prefactor": 14.7}], "(CH3)3CN*": [{"step": "(CH3)3CN* → CH3C(CH2)(CH3)N* + H*", "rev-vdW-DF2": [-0.18, 0.64, 7.3, 8.2, 8.8], "r²SCAN+rVV10": [-0.28, 0.65, 7.2, 8.1, 8.7], "optB88-vdW": [-0.11, 0.73, 6.3, 7.4, 8.1], "RPBE": [-0.01, 0.81, 5.5, 6.7, 7.6], "bonds_at_the_saddle": "C–H 1.54 Å", "log10_prefactor": 13.8}], "N(CH3)2*": [{"step": "N(CH3)2* → CH3NCH2* + H*", "values": "as above"}]}, "the_precursor_alone": {"about": "One dose and purge of the precursor on the clean face at 400 °C, in rev-vdW-DF2's simulation.", "gases_given_off_less_taken_up_per_nm2": {"H2(g)": 19, "N2(g)": 5.0, "CH3C(CH2)CH3(g)": 4.9, "Mo((CH3)3CN)2(N(CH3)2)2(g)": -2.6, "CH3NCH2(g)": 0.34, "HN(CH3)2(g)": 0.081}, "left_on_each_nm2": {"C2*": 5.6, "Mo*": 0.97, "N*": 0.21, "C*": 0.059}, "one_of_its_routes": "Mo((CH3)3CN)2(N(CH3)2)2(g) → Mo(s) + 2 CH3C(CH2)CH3(g) + 7 H2(g) + 2 N2(g) + 2 C2*", "steps": [{"step": "Mo((CH3)3CN)2(N(CH3)2)2(g) → Mo((CH3)3CN)2(N(CH3)2)2*", "values": "as above"}, {"step": "Mo((CH3)3CN)2(N(CH3)2)2* → Mo((CH3)3CN)2(CH3NCH2)(N(CH3)2)* + H*", "values": "as above"}, {"step": "Mo((CH3)3CN)2(CH3NCH2)(N(CH3)2)* → Mo((CH3)3CN)2(N(CH3)2)* + CH3NCH2*", "values": "as above"}, {"step": "Mo((CH3)3CN)2(N(CH3)2)* → Mo((CH3)3CN)2* + N(CH3)2*", "values": "as above"}, {"step": "Mo((CH3)3CN)2* → Mo(CH3C(CH2)(CH3)N)((CH3)3CN)* + H*", "values": "as above"}, {"step": "Mo(CH3C(CH2)(CH3)N)((CH3)3CN)* → Mo((CH3)3CN)* + CH3C(CH2)(CH3)N*", "values": "as above"}, {"step": "Mo((CH3)3CN)* → Mo(CH3C(CH2)(CH3)N)* + H*", "values": "as above"}, {"step": "Mo(CH3C(CH2)(CH3)N)* → Mo* + CH3C(CH2)(CH3)N*", "values": "as above"}, {"step": "CH3C(CH2)(CH3)N* → CH3C(CH2)CH3* + N*", "times": "2", "values": "as above"}, {"step": "CH3C(CH2)CH3* → CH3C(CH2)CH3(g)", "times": "2", "values": "as above"}, {"step": "N(CH3)2* → CH3NCH2* + H*", "values": "as above"}, {"step": "CH3NCH2* → CH3NCH* + H*", "times": "2", "rev-vdW-DF2": [-0.12, 0.51, 9.1, 9.9, 10.4], "r²SCAN+rVV10": [-0.21, 0.52, 9.0, 9.8, 10.3], "optB88-vdW": [-0.04, 0.55, 8.7, 9.5, 10.1], "RPBE": [0.03, 0.49, 9.3, 10.1, 10.5], "bonds_at_the_saddle": "C–H 1.62 Å", "log10_prefactor": 14.3}, {"step": "CH3NCH* → CH3NC* + H*", "times": "2", "rev-vdW-DF2": [-0.39, 0.32, 10.4, 10.8, 11.1], "r²SCAN+rVV10": [-0.42, 0.34, 10.2, 10.7, 11.0], "optB88-vdW": [-0.38, 0.37, 9.9, 10.4, 10.8], "RPBE": [-0.42, 0.34, 10.2, 10.7, 11.0], "bonds_at_the_saddle": "C–H 1.44 Å", "log10_prefactor": 13.7}, {"step": "CH3NC* → CH2NC* + H*", "times": "2", "rev-vdW-DF2": [-0.07, 0.69, 6.4, 7.5, 8.2], "r²SCAN+rVV10": [-0.15, 0.68, 6.6, 7.6, 8.3], "optB88-vdW": [-0.03, 0.78, 5.5, 6.7, 7.6], "RPBE": [0.06, 0.85, 4.8, 6.1, 7.1], "bonds_at_the_saddle": "C–H 1.49 Å", "log10_prefactor": 13.6}, {"step": "CH2NC* → CHNC* + H*", "times": "2", "rev-vdW-DF2": [-0.32, 0.39, 10.1, 10.6, 10.9], "r²SCAN+rVV10": [-0.38, 0.38, 10.1, 10.6, 11.0], "optB88-vdW": [-0.3, 0.44, 9.6, 10.1, 10.6], "RPBE": [-0.4, 0.35, 10.5, 10.9, 11.2], "bonds_at_the_saddle": "C–H 1.51 Å", "log10_prefactor": 14.0}, {"step": "CHNC* → CN* + CH*", "times": "2", "rev-vdW-DF2": [-0.98, 0.66, 6.6, 7.7, 8.6], "r²SCAN+rVV10": [-1.08, 0.63, 6.9, 8.0, 8.8], "optB88-vdW": [-0.92, 0.7, 6.1, 7.3, 8.2], "RPBE": [-0.73, 0.83, 4.8, 6.2, 7.3], "bonds_at_the_saddle": "N–C 1.79 Å", "log10_prefactor": 13.5}, {"step": "CN* → C* + N*", "times": "2", "rev-vdW-DF2": [-0.18, 0.78, 5.0, 6.4, 7.4], "r²SCAN+rVV10": [-0.16, 0.86, 4.1, 5.7, 6.8], "optB88-vdW": [-0.2, 0.79, 5.0, 6.4, 7.4], "RPBE": [-0.17, 0.79, 4.9, 6.3, 7.3], "bonds_at_the_saddle": "C–N 1.98 Å", "log10_prefactor": 13.3}, {"step": "CH* → C* + H*", "times": "2", "rev-vdW-DF2": [0.03, 0.78, 6.3, 7.5, 8.4], "r²SCAN+rVV10": [-0.04, 0.78, 6.2, 7.5, 8.4], "optB88-vdW": [0.02, 0.84, 5.6, 7.0, 7.9], "RPBE": [0.0, 0.78, 6.3, 7.5, 8.4], "bonds_at_the_saddle": "C–H 1.49 Å", "log10_prefactor": 14.4}, {"step": "2 C* → C2*", "times": "2", "rev-vdW-DF2": [-0.78, 1.27, -0.8, 1.6, 3.3], "r²SCAN+rVV10": [-0.82, 1.28, -0.8, 1.6, 3.2], "optB88-vdW": [-0.76, 1.18, 0.2, 2.4, 4.0], "RPBE": [-0.76, 1.16, 0.5, 2.6, 4.2], "bonds_at_the_saddle": "C–C 3.21 Å", "log10_prefactor": 12.8}, {"step": "2 H* → H2*", "times": "7", "values": "as above"}, {"step": "H2* → H2(g)", "times": "7", "values": "as above"}, {"step": "2 N* → N2*", "times": "2", "values": "as above"}, {"step": "N2* → N2(g)", "times": "2", "values": "as above"}, {"step": "Mo* → Mo(s)", "values": "as above"}]}, "by_thermodynamics": {"about": "Each reactant's most favourable overall reaction by itself or with the film, whatever its rate, among the calculated solids and this network's gases, by rev-vdW-DF2's free energy at 300 °C.", "Mo((CH3)3CN)2(N(CH3)2)2": {"reaction": "31 Mo(s) + Mo((CH3)3CN)2(N(CH3)2)2(g) → 12 Mo2C(s) + 4 Mo2N(s) + 15 H2(g)", "electronic energy, and free energy at 200, 300 and 400 °C with each gas at 1 bar, in eV": {"rev-vdW-DF2": [-6.05, -17.39, -19.0, -20.66], "r²SCAN+rVV10": [-3.87, -15.22, -16.82, -18.49], "optB88-vdW": [-5.37, -16.71, -18.32, -19.98], "RPBE": [-0.88, -12.23, -13.83, -15.5]}, "agreement": "The functionals agree on the sign at 300 °C, where they differ by up to 5.17 eV, or 30% of its mean size."}, "SiH4": {"reaction": "3 Mo(s) + SiH4(g) → Mo3Si(s) + 2 H2(g)", "electronic energy, and free energy at 200, 300 and 400 °C with each gas at 1 bar, in eV": {"rev-vdW-DF2": [-1.44, -1.94, -2.03, -2.13], "r²SCAN+rVV10": [-1.55, -2.05, -2.14, -2.23], "optB88-vdW": [-1.19, -1.69, -1.78, -1.88], "RPBE": [-1.24, -1.74, -1.83, -1.93]}, "agreement": "The functionals agree on the sign at 300 °C, where they differ by up to 0.36 eV, or 19% of its mean size."}}, "decomposition_in_the_gas": {"method": "Single points in Gaussian bases in our DFT code, on PBE0-D3(BJ) structures, for the single steps that a search with the learned potential OrbMol-v2 found likeliest. Saddles have transition-state theory's rates, and bonds that break without one a ceiling, from rejoining at every collision. The rates are for 10 Pa of the vapour in 100 Pa of N2, and are forward ones alone, so less is lost where the products rejoin. Surfaces, chains and routes of several steps aren't counted, and can be far faster. Against 5 measured rates of silanes' and aluminium alkyls' eliminations at high pressure, the rates were off by a mean factor of 18.1 in ωB97M-V, 19.8 in PBE0-D3(BJ) and 86.0 in r²SCAN-D4. As free-energy barriers, in ωB97M-V, 8 differences between them of over 0.2 eV (0.68 on average) were 29% off, and 100% had the right sign. So ωB97M-V missed our pass mark (tenfold, with differences under 50% off and 85% right in sign). No transition metal's rate was checked, nor the slowing at low pressure. These rates aren't in the simulation.", "Mo((CH3)3CN)2(N(CH3)2)2": {"fastest_at_400_°C": "Mo((CH3)3CN)2(N(CH3)2)2 → Mo(CH3C(CH3)N)((CH3)3CN)(N(CH3)2)2 + CH3", "log10 of a ceiling on the calculated channels' forward rate per second at 200, 300 and 400 °C": {"ωB97M-V": [-6.4, -2.9, 0.1], "PBE0-D3(BJ)": [-5.2, -2.0, 0.5], "r²SCAN-D4": [-5.2, -1.6, 1.5], "ωB97M(2)": [-6.3, -3.0, -0.6]}}, "SiH4": {"fastest_at_400_°C": "SiH4 → SiH2 + H2", "doubts": ["This molecule is one of the check's. At 837 °C and high pressure, ωB97M-V's rate for single molecules is 7.4 times too slow."], "log10 of the calculated channels' forward rate per second at 200, 300 and 400 °C": {"ωB97M-V": [-13.9, -9.4, -6.3], "PBE0-D3(BJ)": [-14.8, -10.2, -6.9], "r²SCAN-D4": [-15.2, -10.5, -7.2], "ωB97M(2)": [-14.9, -10.2, -7.0], "CCSD(T)": [-14.4, -9.8, -6.7]}}}}, "simulated_growth": {"about": "Simulated every 25 °C. Growth is the metal's atoms a nm² in the last cycle, and counts from 0.15. It's unlimited, as in chemical vapour deposition, if it's over 30 or if a dose of the precursor by itself still deposits over a quarter as much after 200 to 1,900 s of it, on the shared steps, which lack any traps or routes that this cycle's add. That deposit may then still be changing, by tenfold or more. What one reactant deposits otherwise is named at about that share, and etching is a net loss of the metal. Such rates assume an endless supply of gas. Self-limited growth needn't be saturated, since the cycle may clear the residues that stop a reactant by itself. A window is where growth is self-limited, the metal's share of the deposit is within 9 at.% of the film's, the precursor doesn't go on depositing with its residues, and no foreign solid is named. One is named only if it's favoured at the end of every dose (in unlimited growth, of the precursor's), among the elements and the incomplete set of compounds, nearly all binary, that were calculated. The face also has to hold over one atom a nm² of each of its foreign elements, even if only in whole ligands, so a solid may be favoured within a window too. Of several, the one that gains most for each of its atoms is named, though another may be more stable. All four functionals put every checked deposition from a halide, a carbonyl or RuO4 too far uphill, by about half of its enthalpy's mean size, so a lack of growth, or etching, may be false even where they agree.", "doubt": "The precursor's carbon has no sink in the model's main runs, so any that stays shuts the face, and limits the growth by assumption. A lack of deposition by the precursor alone, or a window's upper end, is therefore no sign that it's stable. In the other limit, if its carbon can also become graphite with no barrier, which may be too easy, the precursor alone first goes on depositing at 225 °C in rev-vdW-DF2. Only bare C atoms and chains become graphite, so any other fragments can jam the face, and delay that by over 100 K.", "rev-vdW-DF2": {"outcomes": {"50 to 75 °C": "no growth of Mo, with solid C favoured", "100 to 225 °C": "no growth of Mo, with solid Si3N4 favoured", "250 to 650 °C": "no growth of Mo, with solid MoSi2 favoured"}, "°C": [100, 150, 200, 250, 300, 350, 400], "Mo in a cycle": [0, 0, 0.0056, 0, 0, 0, 0], "Mo from the precursor alone, with no sink for its carbon": [0, 0.0072, 0, 0.026, 0, 0, 0], "Mo from the precursor alone, if its residues can form solids, and its carbon graphite, with no barrier": [0.0074, 0.011, 0.027, 0.59, 4.0, 18, 35], "C left in broken ligands by its first dose": [7.8, 7.4, 5.5, 5.7, 6.4, 9.6, 11], "at_400_°C_where_the_cycles_give_no_growth": {"left_on_each_nm2": {"Si*": 18, "C2*": 5.8, "Mo*": 0.97}, "most_limiting_step": "None was confirmed. Making Mo((CH3)3CN)2(N(CH3)2)2* → Mo((CH3)3CN)2(N(CH3)2)* + N(CH3)2* ten times faster both ways raises the growth a few cycles later from 6.4e-05 to 0.00022, the most of 29 tried that pile up no residue, but that gain fades. Over the last 20 of 200 more cycles the mean growth is 3.7e-05 with that haste, and 2.5e-05 without. No other step was followed so long."}}, "r²SCAN+rVV10": {"outcomes": {"50 to 75 °C": "no growth of Mo, with solid C favoured", "100 to 250 °C": "no growth of Mo, with solid Si3N4 favoured", "275 to 650 °C": "no growth of Mo, with solid MoSi2 favoured"}, "°C": [100, 150, 200, 250, 300, 350, 400], "Mo in a cycle": [0, 0, 0, 0.005, 0, 0, 0], "Mo from the precursor alone, with no sink for its carbon": [0, 0.024, 0, 0.0097, 0.0096, 0, 0], "Mo from the precursor alone, if its residues can form solids, and its carbon graphite, with no barrier": [0, 0.021, 0.0061, 0.26, 2.3, 14, 58], "C left in broken ligands by its first dose": [7.9, 7.5, 4.6, 6.4, 6.5, 8.3, 11], "at_400_°C_where_the_cycles_give_no_growth": {"left_on_each_nm2": {"Si*": 18, "C2*": 5.8, "Mo*": 0.56}, "most_limiting_step": "None was confirmed. Making 2 N* → N2* ten times faster both ways raises the growth a few cycles later from 3.8e-05 to 0.00011, the most of 24 tried that pile up no residue, but that gain fades. Over the last 20 of 200 more cycles the mean growth is 7.3e-06 with that haste, and 9.1e-06 without. No other step was followed so long."}}, "optB88-vdW": {"outcomes": {"50 °C": "no growth of Mo, with solid C favoured", "75 °C": "no growth of Mo, with solid SiC favoured", "100 to 225 °C": "no growth of Mo, with solid Si3N4 favoured", "250 °C": "no growth of Mo, with solid SiC favoured", "275 to 575 °C": "no growth of Mo, with solid MoSi2 favoured", "600 to 650 °C": "no growth of Mo, with solid Si favoured"}, "°C": [100, 150, 200, 250, 300, 350, 400], "Mo in a cycle": [0, 0, 0.0069, 0.0071, 0, 0, 0], "Mo from the precursor alone, with no sink for its carbon": [0, 0.025, 0, 0.029, 0.012, 0, 0], "Mo from the precursor alone, if its residues can form solids, and its carbon graphite, with no barrier": [0, 0.023, 0.012, 0.24, 1.6, 9.3, 45], "C left in broken ligands by its first dose": [7.7, 7.3, 4.6, 5.6, 6.2, 8.5, 11], "at_400_°C_where_the_cycles_give_no_growth": {"left_on_each_nm2": {"Si*": 18, "C2*": 5.8, "Mo*": 1.2}, "most_limiting_step": "Mo((CH3)3CN)2(N(CH3)2)2* → Mo((CH3)3CN)2(N(CH3)2)* + N(CH3)2*, in the dose and purge of Mo((CH3)3CN)2(N(CH3)2)2. Its barrier on the bare face is 0.11 eV. Made ten times faster both ways, it raises the growth a few cycles later from 0.00022 to 0.00046, the most of 34 tried that pile up no residue. Over the last 20 of 200 more cycles the mean growth is 0.00014 with that haste, and 7.3e-05 without."}}, "RPBE": {"outcomes": {"50 to 650 °C": "no growth of Mo, with solid MoSi2 favoured"}, "°C": [100, 150, 200, 250, 300, 350, 400], "Mo in a cycle": [0, 0, 0, 0, 0, 0, 0], "Mo from the precursor alone, with no sink for its carbon": [0, 0, 0, 0, 0, 0, 0], "Mo from the precursor alone, if its residues can form solids, and its carbon graphite, with no barrier": [0, 0, 0, 0, 0, 0, 0], "C left in broken ligands by its first dose": [0.16, 0.043, 0.011, 0, 0, 0, 0], "at_400_°C_where_the_cycles_give_no_growth": {"left_on_each_nm2": {"Si*": 18, "Mo*": 1.9}, "most_limiting_step": "Mo((CH3)3CN)2(N(CH3)2)2* → Mo((CH3)3CN)2(N(CH3)2)* + N(CH3)2*, in the dose and purge of Mo((CH3)3CN)2(N(CH3)2)2. Its barrier on the bare face is 0.02 eV. Made ten times faster both ways, it raises the growth a few cycles later from 0.00019 to 0.00036, the most of 41 tried that pile up no residue. Over the last 20 of 200 more cycles the mean growth is 0.00031 with that haste, and 0.00017 without."}}, "rev-vdW-DF2, if every adsorbate crowds every other": {"50 to 75 °C": "no growth of Mo, with solid MoN favoured", "100 to 150 °C": "no growth of Mo, with solid Si3N4 favoured", "175 to 200 °C": "no growth of Mo, with solid MoSi2 favoured", "225 to 250 °C": "no growth of Mo, with solid MoSi2 favoured; the precursor by itself deposits more if its residues can form MoN", "275 °C": "no growth of Mo, with solid MoSi2 favoured; the precursor by itself deposits more if its residues can form Mo2C", "300 to 400 °C": "no growth of Mo, with solid MoSi2 favoured", "425 to 650 °C": "no growth of Mo, with solid MoSi2 favoured; the precursor by itself deposits more if its residues can form MoC"}}, "one_simulated_cycle": {"about": "Cycle 100 of rev-vdW-DF2's simulation at 400 °C, on each nm². Only the largest amounts are given.", "doses": [{"dose": "Mo((CH3)3CN)2(N(CH3)2)2", "gases_given_off_less_taken_up": {}, "left_after_its_purge": {"Si*": 18, "C2*": 5.8, "Mo*": 0.97}}, {"dose": "SiH4", "gases_given_off_less_taken_up": {}, "left_after_its_purge": {"Si*": 18, "C2*": 5.8, "Mo*": 0.97}}]}, "simulated_window_up_to_400_°C": {"rev-vdW-DF2": "none", "r²SCAN+rVV10": "none", "optB88-vdW": "none", "RPBE": "none", "agreement": "No functional has one.", "rev-vdW-DF2, if every adsorbate crowds every other": "none"}}